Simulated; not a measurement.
{"formula": "In4P6N12S", "space_group": "Cm", "property": "piezoelectric response", "method": {"name": "r²SCAN, from the Berry phases and stresses of strained cells, the Born charges and the vibrations at Γ, at 0 K", "program": "dft", "known_error": "In our tests of r²SCAN on three crystals like wurtzite, d₃₃ was 2 to 20% from the measured one, and a soft crystal's coefficients, or those whose electrons' and atoms' parts largely cancel, can be much further off."}, "notes": ["The coefficients are the independent ones of one domain, in Voigt's notation, with x along a and y in the plane of a and b. e is for a held strain, and d for a free crystal. Both change sign in the inverted crystal."], "structure": {"cell": {"a": 8.761, "b": 11.807, "c": 7.432, "beta": 126.12}, "sites": [["In", "2a", 0, 0, 0], ["In", "2a", 0.2302, 0, 0.534], ["In", "4b", 0.2799, 0.3238, 0.2581], ["P", "4b", 0.0848, 0.3749, 0.4992], ["P", "4b", 0.3357, 0.1283, -0.0034], ["P", "4b", 0.4539, 0.2558, 0.7496], ["N", "2a", 0.2679, 0, 0.9666], ["N", "2a", 0.5191, 0, 0.5138], ["N", "4b", 0.0229, 0.337, 0.249], ["N", "4b", 0.1683, 0.211, 0.9675], ["N", "4b", 0.3134, 0.3643, 0.6621], ["N", "4b", 0.379, 0.1533, 0.8181], ["N", "4b", 0.4609, 0.2173, 0.5388], ["S", "2a", 0.7154, 0, 0.0677]], "relaxed_in": "r²SCAN", "starting_structure": "a guess, made by putting other elements into another crystal's structure, and relaxing or resizing it with learned potentials"}, "values": {"largest_longitudinal_e_C_per_m2": 1.67, "largest_longitudinal_d_pC_per_N": 14.7, "largest_shear_d_pC_per_N": 13.5, "size_of_hydrostatic_d_pC_per_N": 17.1, "largest_longitudinal_g_mV_m_per_N": 96.7, "largest_thickness_coupling_k2_percent": 16.6, "largest_shear_thickness_coupling_k2_percent": 8.0, "largest_clamped_film_e31f_C_per_m2": 1.25, "largest_harvesting_figure_GPa": 11.2, "e_C_per_m2": {"e11": -1.64, "e12": -0.71, "e13": -0.25, "e15": -0.15, "e24": -0.26, "e26": -0.4, "e31": -0.27, "e32": -0.48, "e33": -0.06, "e35": 0.39}, "d_pC_per_N": {"d11": -14.4, "d12": -0.9, "d13": -1.4, "d15": -3.3, "d24": -10.5, "d26": -5.6, "d31": -1.5, "d32": -2.1, "d33": 0.1, "d35": 3.9}, "elastic_constants_GPa": {"C11": 114, "C12": 34.8, "C13": 1.0, "C22": 201, "C23": 22.8, "C33": 177, "C44": 23.4, "C55": 94.0, "C66": 68.8, "C15": -9.7, "C25": -3.1, "C35": -7.7, "C46": 1.6}}, "ground_state": {"method": "r²SCAN", "program": "dft", "energy_above_hull_meV_per_atom": 80, "magnetic_order": "none"}, "notes_on_the_results": {"notes": ["The longitudinal e is largest in size along (x, y, z) = (1.00, 0.00, 0.10), at −1.67 C/m². Of that, −0.08 comes from the electrons with the atoms held, and −1.59 from the atoms' shifts.", "A plate's most nearly longitudinal thickness vibration has a coupling k² of up to 16.6%, with the plate's normal along (x, y, z) = (0.99, 0.00, 0.12). Along it, the static permittivity with the cell held is 14.2, and the stiffness against stretching is 111 GPa. A shear thickness vibration's k² is up to 8.0%, with the normal along (x, y, z) = (−0.94, 0.00, 0.33). Its motion is along (x, y, z) = (0.60, 0.00, 0.80), with an e of 0.92 C/m² in size and a stiffness at zero field of 73.7 GPa. The static permittivity along that normal is 14.9.", "In a film that its substrate holds in the plane, the transverse coefficient e₃₁,f, which is the charge on its faces for a stretch in the plane, is up to 1.25 C/m² in size, with the film's normal along (x, y, z) = (0.62, 0.00, 0.79). With that normal, e₃₁,f is −1.25 C/m² for a stretch along (x, y, z) = (0.79, 0.00, −0.62), against −0.70 for one across that. Of the −1.25, +0.10 comes from the electrons with the atoms held, and −1.35 from the atoms' shifts, to which the vibration at 95 cm⁻¹ (72% In and 18% S, by kinetic energy) gives −0.82. The harvesting figure e₃₁,f²/ε is up to 11.2 GPa, with the normal along (x, y, z) = (0.62, 0.00, 0.79), where the film's relative permittivity is 15.7.", "In size, the largest longitudinal d is 14.7 pC/N, along (x, y, z) = (1.00, 0.00, 0.10). The largest voltage coefficient g of a plate with electrodes on its faces, which is d over the free crystal's permittivity, both along its normal, is 96.7 mV m/N, along (x, y, z) = (0.99, 0.00, 0.10). The largest shear coefficient of any cut is 13.5 pC/N in size, with the field along (x, y, z) = (−0.73, 0.63, 0.27), and the shear in a plane that contains the field. The hydrostatic coefficient, which is the polarisation that an equal pressure on all sides gives, is 17.1 pC/N in size.", "The remaining notes are on the crystal's structure and ground state.", "At its size, the gap in r²SCAN is typically 20 to 40% too narrow, by our tests, and can be under half the real one."]}, "run_times": {"this_property": ["r²SCAN DFPT Γ-point phonons, permittivity and Born charges with their ground state (23 atoms, 72 k-points, further k-points of its own for the field's response): 84 s on 16 vCPUs (AMD EPYC).", "r²SCAN single point with Berry-phase polarisation, 9 runs (23 atoms, 5×5×5 k-mesh): 8 to 20 s each on 16 vCPUs (AMD EPYC), summing to 2.0 min.", "Together these used 54 vCPU-minutes."]}}